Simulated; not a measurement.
{"formula": "Pb2TmSbO6", "space_group": "C2/c", "property": "Bader charges", "method": {"name": "r²SCAN, with Bader's analysis of the density", "program": "our DFT code", "known_error": "In our tests on ten compounds of lanthanides with 4f in the core, our DFT code's charge on the lanthanide was 0.03 to 0.08 e higher than VASP's, and no other element's differed by more."}, "notes": ["A Bader charge is not an oxidation state: in a salt it's usually smaller, and in an alloy it also counts how the atoms share the space.", "Our own script averages the atoms' charges, and gives any maximum of the density on a bond between two like atoms of a non-metal or metalloid to those atoms.", "The values leave out spin–orbit coupling.", "The remaining notes are on the crystal's structure and ground state.", "Tm is calculated as trivalent, with its 4f electrons held in the core, so their moment and levels are left out. Its PAW file is pslibrary's, regenerated with an added f projector that was set by agreement with VASP.", "Tm's empty 4f level may really lie below the conduction band, and narrow the gap.", "The gap in r²SCAN is usually too narrow, unless a real 4f level lies inside it.", "With spin–orbit coupling a gap in r²SCAN is usually too narrow, so it needn't be nearer the real one than the gap without.", "The ground state's values with spin–orbit coupling are our DFT code's without it, plus the changes that VASP finds in r²SCAN, since our DFT code can't add it with our PAW files that hold 4f electrons in the core."], "caution": "The crystal's structure or ground state is in some doubt; see the notes after the results.", "values": {"mean_charges_e": {"Pb": 1.38, "Tm": 2.22, "Sb": 3.07, "O": -1.34}, "mean_basin_volumes_Å3": {"Pb": 20.7, "Tm": 11.9, "Sb": 8.8, "O": 13.2}}, "structure": {"cell": {"a": 10.132, "b": 5.83, "c": 10.116, "beta": 108.8}, "sites": [["Pb", "8f", 0.1313, 0.2153, 0.628], ["Tm", "4e", 0, 0.2529, 0.25], ["Sb", "4c", 0.25, 0.25, 0], ["O", "8f", 0.1014, 0.2089, 0.0884], ["O", "8f", 0.1462, 0.0315, 0.8521], ["O", "8f", 0.1535, 0.488, 0.381]], "relaxed_in": "r²SCAN", "starting_structure": "a calculated one from the Materials Project"}, "ground_state": {"method": "r²SCAN", "program": "our DFT code", "energy_above_hull_meV_per_atom": 18, "magnetic_order_without_4f_moments": "none"}, "notes_on_the_results": {"notes": ["The remaining notes are on the crystal's structure and ground state.", "The ground state's band edges weren't searched for again with spin–orbit coupling, so its gap with that may be too wide."]}, "run_times": {"this_property": ["Our DFT code, r²SCAN single point with Bader charges (20 atoms, 160 k-points): 16 s on 16 vCPUs (AMD EPYC)."]}}